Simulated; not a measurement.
{"formula": "Mg14CdZnO16", "space_group": "Pmmm", "property": "band gap under pressure", "method": {"name": "r²SCAN, from cells of slightly less and more volume with the shape and atoms relaxed, at 0 K", "program": "dft", "known_error": "In our tests of r²SCAN on nine mostly stiff crystals without moments, the gap's dE/d ln V was on average 1.0 eV from the measured one and its dE/dP 7 meV per GPa, though a soft crystal's error per GPa can be many times that."}, "notes": ["The remaining notes are on the crystal's structure and ground state.", "The gap in r²SCAN is typically 20 to 30% too narrow, by our tests."], "values": {"gap_slope_with_pressure_meV_per_GPa": 29.1, "gap_slope_with_log_volume_eV": -4.84, "least_direct_gap_slope_with_log_volume_eV": null, "hydrostatic_bulk_modulus_GPa": 166}, "structure": {"cell": {"a": 4.261, "b": 8.492, "c": 8.517}, "sites": [["Mg", "1a", 0, 0, 0], ["Mg", "1e", 0, 0.5, 0], ["Mg", "2o", 0.5, 0.2507, 0], ["Mg", "2p", 0.5, 0.2558, 0.5], ["Mg", "2s", 0.5, 0, 0.2448], ["Mg", "2t", 0.5, 0.5, 0.2494], ["Mg", "4u", 0, 0.2529, 0.2471], ["Cd", "1c", 0, 0, 0.5], ["Zn", "1g", 0, 0.5, 0.5], ["O", "1b", 0.5, 0, 0], ["O", "1d", 0.5, 0, 0.5], ["O", "1f", 0.5, 0.5, 0], ["O", "1h", 0.5, 0.5, 0.5], ["O", "2m", 0, 0.2517, 0], ["O", "2n", 0, 0.264, 0.5], ["O", "2q", 0, 0, 0.2352], ["O", "2r", 0, 0.5, 0.2429], ["O", "4v", 0.5, 0.2497, 0.251]], "relaxed_in": "r²SCAN", "starting_structure": "a calculated one from the Alexandria database"}, "ground_state": {"method": "r²SCAN", "program": "dft", "energy_above_hull_meV_per_atom": 37, "band_gap_eV": 3.12, "magnetic_order": "none"}, "notes_on_the_results": {"notes": ["With 2% less and more volume (steps of 0.02 in ln V), and the shape and atoms relaxed, the pressure changes by +3.46 and −3.18 GPa, which is a bulk modulus of 166 GPa. Each 1% of volume changes a by 0.34%, b by 0.33% and c by 0.34%.", "The r²SCAN gap changes by +98 meV when squeezed and by −96 meV when stretched, so dE/d ln V is −4.84 eV and dE/dP is 29.1 meV per GPa.", "The least direct gap is given no slope, since the cell folds the bands of a smaller one."]}, "run_times": {"this_property": ["r²SCAN relaxation in a fixed cell, 6 runs (32 atoms, 108 k-points): from 15 s (1 step) to 37 s (2 steps) on 16 vCPUs (AMD EPYC), summing to 2.1 min.", "r²SCAN single point with band energies, 3 runs (32 atoms, 32 k-points, bands at 51 k-points): 11 to 14 s each on 16 vCPUs (AMD EPYC), summing to 36 s.", "Together these used 44 vCPU-minutes."]}}